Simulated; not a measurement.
{"formula": "CaSiO3", "space_group": "P-1", "property": "point defect", "of": {"defect": "P on Si's site", "site": ["Si", "2i", 0.2704, 0.7737, 0.9844]}, "method": {"name": "r²SCAN supercell at one k-point, searched from several starting structures in PBEsol, corrected for its size, and set against HSE06's band edges, with the energies of the states that are stable or nearly so from a larger supercell of 180 atoms", "program": "VASP 6.6.1, with our DFT code for the band edges and the permittivity, and pydefect 0.10.1 for the correction", "known_error": "Twenty donors' levels were 0.15 eV from measured ones on average, but the seven deeper than 0.1 eV were 0.4 off and the worst 1.4; formation energies were 0.5 eV off for Schottky and Frenkel pairs, nearly all in halides, and a like calculation of neutral oxygen vacancies was 0.8 eV off; those tests had no larger supercell."}, "notes": ["Only the nearest neighbours are listed, so longer bonds may be left out. An element's sites are numbered in the order in which the structure lists them. HSE06 often makes so wide a gap too narrow, by a few tenths of an eV or, in the widest, by over 2 eV, so levels may lie further from one edge or both than is given, and one just inside the true gap may be missed. The edges' error also passes into the formation energies of charged states, and of those with a shallow or localised carrier.", "The remaining notes are on the crystal's structure and ground state.", "A real form can lie above another if it is made at high pressure or temperature. DFT can also misrank two forms, as r²SCAN puts rutile above anatase, and hcp Co above bcc.", "The gap in r²SCAN is typically 20 to 30% too narrow, by our tests."], "caution": "Some of these results are doubtful; see the notes after them.", "structure": {"cell": {"a": 6.654, "b": 6.696, "c": 9.274, "alpha": 69.76, "beta": 83.46, "gamma": 75.98}, "sites": [["Ca", "2i", 0.074, 0.4217, 0.3353], ["Ca", "2i", 0.2378, 0.2553, 0.0006], ["Ca", "2i", 0.4098, 0.768, 0.3525], ["Si", "2i", 0.0432, 0.0218, 0.6986], ["Si", "2i", 0.2704, 0.7737, 0.9844], ["Si", "2i", 0.3929, 0.6609, 0.7063], ["O", "2i", 0.0428, 0.7306, 0.4037], ["O", "2i", 0.1282, 0.6002, 0.0602], ["O", "2i", 0.1367, 0.0044, 0.8627], ["O", "2i", 0.1394, 0.1107, 0.2641], ["O", "2i", 0.2454, 0.9011, 0.6133], ["O", "2i", 0.2677, 0.471, 0.7432], ["O", "2i", 0.3858, 0.8434, 0.0947], ["O", "2i", 0.4124, 0.3836, 0.4058], ["O", "2i", 0.4537, 0.6899, 0.8648]], "relaxed_in": "r²SCAN", "starting_structure": "a measured one from the Crystallography Open Database"}, "values": {"host_band_gap_eV": 6.59, "stable_charges": [1, -1], "further_charges_may_be_stable": true, "transition_levels": [{"charges": "+1/-1", "above_valence_band_eV": 5.0, "below_conduction_band_eV": 1.59}], "formation_energy_with_fermi_level_at_valence_band_top_eV": {"+1": -3.14, "-1": 6.87}, "formation_energy_with_fermi_level_in_mid_gap_eV": 0.16, "growth_for_these_energies": {"favours_the_defect": "most", "chemical_potentials_from_elements_at_0_K_eV": {"P": 0.0, "Si": -1.44}, "in_equilibrium_with": ["elemental P", "solid SiO₂ from the Materials Project", "solid Ca₅SiO₄(PO₄)₂ from the Materials Project"]}}, "ground_state": {"method": "r²SCAN", "program": "our DFT code", "energy_above_hull_meV_per_atom": 14, "magnetic_order": "none"}, "notes_on_the_results": {"notes": ["Charges from +1 to −1 were calculated, in a supercell of 90 atoms whose images lie 10.5 Å apart. There, at one mean-value k-point, away from Γ, VASP relaxed 42 defect structures with PBEsol, and then, with r²SCAN, the best at each charge that the defect held. A relaxation stops, often at its first step in the second functional, once it is predicted to gain under 4 meV more in the first or 8 meV in the second, and that gain is counted. One that runs out of steps may have up to 50 meV left. The size correction (after Kumagai and Oba) uses a static permittivity of 7.9 to 9.8 by axis. Each of three sites of Si had its own search through the charges. The numbers here are for the site Si2, on which the defect costs least in r²SCAN, to within 0.05 eV, at a charge of −1.", "Aligned by the mean electrostatic potential, HSE06's valence-band top lies 0.81 eV below r²SCAN's, and its conduction-band bottom 0.24 eV above r²SCAN's, whose gap is 5.55 eV with the supercell's settings. Unless it is said below, a deep level stays put while those edges move, so its depth changes by that edge's shift.", "With r²SCAN, VASP also relaxed the states that are stable or nearly so in a larger supercell, of 180 atoms whose images lie 13.3 Å apart, and corrected them likewise. That changed their energies by +0.01 eV at +1, −0.02 eV at 0, −0.01 eV at 0 with the electron trapped and 0.00 eV at −1. The results include those changes, while the structures, the relaxation that follows a capture and any other state's energy are the first cell's. Counting from the valence-band top, the first cell alone gave (+1/−1) at 5.01 eV.", "The level (+1/−1) takes more than one electron at once, but there the charge 0 lies 0.04 eV higher with its electron self-trapped (and its self-interaction taken out), so near that a negative U isn't shown.", "At a charge of +1, it has 4 O at 1.50 to 1.60 Å, where Si had 4 O at 1.59 to 1.68 Å. At a charge of −1, it has 3 O at 1.56 to 1.74 Å, where Si had 4 O at 1.59 to 1.68 Å (of which 1 O is now 2.74 Å away), and one O atom has moved 1.3 Å away from the defect's site.", "The following capture's numbers are only for information, and aren't settled, since one of its two states is never stable. At a charge of 0 the defect can capture a hole from the valence-band top, which frees 5.04 eV. The atoms then move, by 4.1 amu^½ Å in mass-weighted distance, and give 3.67 eV to phonons, so the emission peaks at 1.37 eV. Of that relaxation, 0.47 eV is the correction for the cell's size, mostly for the ions' polarisation beyond it. The motion and its forces are only those within the cell. By the forces that set off that motion, the phonons' mean energy is 49 meV, and so the Huang–Rhys factor is 76. That makes the band 0.99 eV wide at half its height in the cold, and 1.16 eV at 300 K. The two states' parabolas cross 0.13 eV up, which is the classical barrier to capture without light. Any error in HSE06's gap passes into these energies. This capture is at the level (+1/0), 5.04 eV above the valence-band top and 1.55 eV below the conduction-band bottom. That isn't among the levels above, since the state at a charge of 0 misses being stable by 0.04 eV where it comes nearest. In that state the electron traps itself. 32% of its orbital is on one P, with 58% in all on four O nearby. The P's 4 bonds to O, of 1.50 to 1.60 Å, lengthen by between 0.04 and 0.53 Å. The P moves 0.24 Å relative to those neighbours.", "The levels on the other sites are only for information, and are from r²SCAN's energies in the first supercell, counted from HSE06's valence-band top. On Si3 it costs 0.07 eV more in mid-gap, and has (+1/−1) at 5.05 eV. On Si1 it costs 0.10 eV more in mid-gap, and has (+1/−1) at 5.07 eV.", "With the Fermi level at the valence-band top, the formation energy is 1.90 eV at a charge of 0. By these runs that charge is never stable.", "O₂ is taken as no richer than at 1000 K and 1 bar, and all else is at 0 K. With the Fermi level less than 3.14 eV above the valence-band top its energy is below zero, so it would form until it had pushed the Fermi level back.", "The remaining notes are on the crystal's structure and ground state.", "The crystal lies 14 meV per atom above another structure of this formula, a measured one (COD 9005777) in space group P-1 too but with its atoms arranged differently."]}, "run_times": {"this_property": ["Our DFT code, r²SCAN single point (30 atoms, 32 k-points): 10 s on 16 vCPUs (AMD EPYC).", "Our DFT code, HSE06 single point with band energies (30 atoms, 18 k-points, bands at 6 k-points): 2.8 min on 16 vCPUs (AMD EPYC).", "Our DFT code, r²SCAN single point with band energies (30 atoms, 60 k-points, bands at 4 k-points): 13 s on 16 vCPUs (AMD EPYC).", "Our DFT code, r²SCAN DFPT Γ-point phonons, permittivity and Born charges with their ground state (30 atoms, 32 k-points, further k-points of its own for the field's response): 1.9 min on 16 vCPUs (AMD EPYC).", "pydefect, finite-size charge corrections, 56 runs: 2 to 4 s each on 4 vCPUs, summing to 2.5 min.", "Its runs, timed or not, include those on the perfect crystal, and any on an element, but not those behind its hull of competing phases."]}}